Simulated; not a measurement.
{"formula": "Mg3ZrIr4", "space_group": "Im-3m", "property": "orbital make-up of the electronic states", "method": {"name": "r²SCAN, with Löwdin's projections of the states", "program": "our DFT code", "known_error": "In our tests on 61 crystals, our DFT code and VASP agreed within 0.05 eV on a centre and 1 point on a share nine times in ten, but another choice of orbitals often changes a share by 10 to 60% of itself, and typically moves a centre by 0.1 eV, or by 0.3 for an early metal's d and 0.7 for a metal's p."}, "notes": ["Our DFT code projects the states on free atoms' orbitals, made orthogonal by Löwdin's method, and our own script averages over energy, so counts and shares are approximate.", "A shell's centre is the mean energy of the middle 80% of its filled states, over all its element's atoms, and its marks are the means around their 10% and 90% points. Its count includes its share of the bonds, so a formally empty shell has one too.", "Energies are from the Fermi level, and states are counted down to −12 eV, or −17 for Zr 4d. A shell may have gaps between its marks, so its centre is a mean and needn't be a level. Weight in a distant band can pull a mark far out, and the centre too.", "Densities of states are of both spins, and are converged to about 5%, except beside narrow peaks and in dips. Those at the Fermi level are averaged over about 0.1 eV, so beside a steep edge they take in its tail.", "The rest of the states lies in shells that aren't named, such as most elements' outer s, or in no orbital, as between the atoms. Most metals' empty p shells aren't projected on, so their neighbours' counts and shares take in part of that weight.", "These states are calculated without spin–orbit coupling, which would split Ir 5d."], "values": {"filled_shells": {"Zr 4d": {"electrons_per_atom": 3.1, "centre_eV": -3.3, "lower_mark_eV": -4.9, "upper_mark_eV": -0.9}, "Ir 5d": {"electrons_per_atom": 8.4, "centre_eV": -2.4, "lower_mark_eV": -4.2, "upper_mark_eV": -0.9}}, "states_at_the_fermi_level_per_eV_per_atom": 0.28, "mean_states_per_eV_per_atom_in_ranges_from_the_fermi_level": {"−1.5 to 0 eV": 0.94, "−0.3 to 0 eV": 0.32, "0 to 0.3 eV": 0.26, "0 to 1.5 eV": 0.23}, "shares_at_the_fermi_level_percent": {"Ir 5d": 53, "Zr 4d": 12, "the rest": 35}, "states_at_the_fermi_level_per_eV_per_atom_of_its_element": {"Zr 4d": 0.26, "Ir 5d": 0.29}}, "structure": {"cell": {"a": 6.282}, "sites": [["Mg", "6b", 0, 0.5, 0.5], ["Zr", "2a", 0, 0, 0], ["Ir", "8c", 0.25, 0.25, 0.25]], "relaxed_in": "r²SCAN", "starting_structure": "a calculated one from the Alexandria database"}, "ground_state": {"method": "r²SCAN", "program": "our DFT code", "energy_above_hull_meV_per_atom": 24, "magnetic_order": "none"}, "notes_on_the_results": {"notes": ["Within 1.5 eV of the Fermi level the density of states, per eV and atom and averaged over about 0.1 eV, is highest (1.61) at −1.40 eV. Within 1.5 eV of the Fermi level it is lowest (0.13) at +1.10 eV.", "The remaining notes are on the crystal's structure and ground state.", "Another structure of this formula, one built by analogy with a form of Mg₃ZrCd₄, in space group P4/mmm, lies 17 meV per atom below the crystal."]}, "run_times": {"this_property": ["Our DFT code, r²SCAN single point with density of states (8 atoms, 8×8×8 k-mesh, 15×15×15 k-mesh for the density of states): 32 s on 4 vCPUs (Intel Xeon)."]}}